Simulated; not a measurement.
{"formula": "Ba3Se2S", "space_group": "P-3m1", "property": "electronic permittivity and Born charges", "method": {"name": "HSE06 perturbation theory, with the ions held, on the structure from r²SCAN+rVV10", "program": "dft", "known_error": "In our tests of HSE06 on 19 crystals without moments, the electronic permittivity was typically 2% from the measured one, and at worst 35% too low."}, "notes": ["The indices and the reflectance, at normal incidence, hold well below the gap and above the vibrations, and the polarisability is by Clausius and Mossotti's relation. A single permittivity is a mean over directions, and the single index and the reflectance follow from the mean electronic permittivity. The principal indices are listed lowest first, and the birefringence is their spread.", "Tensors have x along a and y in the plane of a and b, and a Born tensor is that of the atom at its site's listed position, with a row for each direction of the field. An element's sites are numbered in the structure's order.", "The structure's stability wasn't tested in HSE06.", "The remaining notes are on the crystal's structure and ground state.", "The gap in r²SCAN+rVV10 is typically 20 to 30% too narrow, by our tests."], "caution": "Some of these results are doubtful; see the notes after them.", "values": {"electronic_permittivity": 4.56, "refractive_index": 2.14, "principal_refractive_indices": [2.134, 2.136, 2.136], "birefringence": 0.002, "reflectance_below_the_gap": 0.131, "electronic_polarisability_Å3_per_formula_unit": 27.1, "electronic_permittivity_tensor": [[4.56, 0, 0], [0, 4.56, 0], [0, 0, 4.55]], "born_charges_e": [{"site": "Ba1", "mean": 2.5, "tensor": [[2.52, 0, 0], [0, 2.52, 0], [0, 0, 2.48]]}, {"site": "Ba2", "mean": 2.56, "tensor": [[2.56, 0, 0], [0, 2.56, 0], [0, 0, 2.58]]}, {"site": "Se", "mean": -2.5, "tensor": [[-2.5, 0, 0], [0, -2.5, 0], [0, 0, -2.48]]}, {"site": "S", "mean": -2.64, "tensor": [[-2.63, 0, 0], [0, -2.63, 0], [0, 0, -2.67]]}]}, "structure": {"cell": {"a": 4.621, "c": 11.323}, "sites": [["Ba", "1a", 0, 0, 0], ["Ba", "2d", "1/3", "2/3", 0.3405], ["Se", "2d", "1/3", "2/3", 0.8298], ["S", "1b", 0, 0, 0.5]], "relaxed_in": "r²SCAN+rVV10", "starting_structure": "a calculated one from the Open Quantum Materials Database"}, "ground_state": {"method": "r²SCAN+rVV10", "program": "dft", "energy_above_hull_meV_per_atom": 4, "magnetic_order": "none"}, "notes_on_the_results": {"notes": ["Those differ slightly, which adds to the error of any difference between the runs, and can by itself fail a check.", "The field's k-mesh was a little too coarse. So HSE06's response is corrected by two thirds of the change that r²SCAN shows from that mesh to a converged one, since HSE06's electronic permittivity changed by about that share in our tests. Uncorrected, the mean electronic permittivity is 4.51."]}, "run_times": {"this_property": ["HSE06 single point (6 atoms, 36 k-points): 8 s on 16 vCPUs (AMD EPYC).", "HSE06 DFPT permittivity and Born charges with their ground state (6 atoms, 36 k-points): 5.1 min on 16 vCPUs (AMD EPYC).", "r²SCAN DFPT permittivity and Born charges with their ground state (6 atoms, 36 k-points): 45 s on 4 vCPUs (AMD EPYC).", "r²SCAN DFPT permittivity and Born charges with their ground state (6 atoms, 72 k-points, further k-points of its own for the field's response): 31 s on 4 vCPUs (AMD EPYC).", "Together these used 89 vCPU-minutes."]}}